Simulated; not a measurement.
{"formula": "Ba5Au2Sb", "space_group": "I4/mcm", "property": "relaxed structure and formation energy", "method": {"name": "r²SCAN", "program": "dft", "known_error": "On alloys and other crystals with few anions or none in our tests, it missed measured formation enthalpies by 0.05 eV per atom and volumes by 1.5% on average. Its competing phases and elements may have used any of our builds. Put on one zero, their energies agreed within 0.13 meV per atom in nine of ten, but about one magnetic run in fifty ended in another state."}, "notes": ["A learned potential took the relaxation's first steps, and DFT finished it. No distortion of lower symmetry was looked for, except any that an order of spins or orbitals brings, so the crystal may be unstable against one.", "In our tests the cohesive energies of 22 transition metals missed by 0.4 eV per atom on average, and a compound carries its elements' errors in proportion.", "The states at the Fermi level are averaged over about 0.1 eV.", "A label such as Ba1 counts that element's sites, in the structure's order.", "The formation energy is relative to bcc Ba, fcc Au and rhombohedral Sb."], "caution": "Some of these results are doubtful; see the notes after them.", "structure": {"cell": {"a": 8.975, "c": 15.435}, "sites": [["Ba", "4c", 0, 0, 0], ["Ba", "16l", 0.1638, 0.6638, 0.1417], ["Au", "8h", 0.3686, 0.8686, 0], ["Sb", "4a", 0, 0, 0.25]], "relaxed_in": "r²SCAN", "before_relaxation": {"source": "a guess, made by putting other elements into another crystal's structure, and relaxing or resizing it with learned potentials", "space_group": "I4/mcm", "cell": {"a": 8.861, "c": 15.579}, "sites": [["Ba", "4c", 0, 0, 0], ["Ba", "16l", 0.1677, 0.6677, 0.1419], ["Au", "8h", 0.3772, 0.8772, 0], ["Sb", "4a", 0, 0, 0.25]]}}, "values": {"formation_energy_eV_per_atom": -0.808, "cohesive_energy_eV_per_atom": 3.26, "band_gap_eV": 0.0, "states_at_fermi_level_per_eV_per_atom": 0.45, "unenhanced_sommerfeld_coefficient_mJ_per_K2_per_mol_of_atoms": 1.06, "density_g_per_cm3": 6.42, "volume_Å3_per_atom": 38.86, "magnetic_order": "ferrimagnetic", "kind_of_order_is_decided_in_this_method": true, "net_moment_μB_per_formula_unit": 0.2, "dimensions_of_bonding": 3, "is_polar": false, "nearest_neighbours_Å": {"Au–Au": 3.34, "Ba–Au": 3.4, "Ba–Sb": 3.75}, "neighbours": {"Ba1": "4 Au at 3.51 Å, 2 Sb at 3.86 Å and 8 Ba at 4.01 Å", "Ba2": "3 Au (1 at 3.40 and 2 at 3.45 Å), 2 Sb at 3.75 Å and 4 Ba (1 at 4.00, 2 at 4.01 and 1 at 4.16 Å)", "Au": "1 Au at 3.34 Å and 8 Ba (2 at 3.40, 4 at 3.45 and 2 at 3.51 Å)", "Sb": "10 Ba (8 at 3.75 and 2 at 3.86 Å)"}, "energy_above_hull_meV_per_atom": null}, "notes_on_the_results": {"notes": ["The energy above the hull has no value, since the competing phases weren't searched for spins that no one atom holds, which could lower them too. Nor were the elements, so the formation energy may be too low. The crystal's state without spin lies at least 32 meV per atom above the hull, by our list of measured and predicted phases in the same method, and perhaps much more.", "The spin density's absolute value adds up to 1.66 μB per formula unit, and the moments within atomic spheres, without their signs, to 0.20. Before it's relaxed, this state lies 6.3 meV per atom below the one without spin. DFT often gives a metal weak moments that the real one lacks, so this one's may not be real.", "In its magnetic order, a distortion strains the crystal by up to 0.6% and shifts atoms by up to 0.02 Å, which is averaged out in the structure that is given.", "Its bands and formation energy have no values with spin–orbit coupling, since the run with it ended with other moments than the run without, which may or may not be the coupling's doing. Those runs have no gap, with the coupling or without it."]}, "run_times": {"relaxation_and_ground_state": ["The learned potential PET-MAD, first guess at the structure, which DFT may not use (16 atoms): 13 s on 4 vCPUs (Intel Xeon).", "r²SCAN single point, 2 runs (16 atoms): 21 s (75 k-points, light settings) and 43 s (16 k-points, spin-polarised) on 4 vCPUs (Intel Xeon).", "r²SCAN single point, 7 runs (16 atoms, 75 k-points, spin-polarised, light settings): 14 to 73 s each on 16 vCPUs, summing to 3.6 min.", "r²SCAN relaxation, 2 runs (16 atoms): 10 s (144 k-points, 2 steps) and 11 s (75 k-points, 6 steps) on 16 vCPUs (AMD EPYC).", "r²SCAN single point, 14 runs: from 31 s (16 atoms, 4×4×4 k-mesh, light settings) to 11 min (32 atoms, 32 k-points, spin-polarised, light settings) on 4 vCPUs (Intel Xeon), summing to 62 min.", "r²SCAN single point (32 atoms, 72 k-points, spin-polarised): 4.0 min on 16 vCPUs (Intel Xeon).", "r²SCAN relaxation, 2 runs (16 atoms, 75 k-points, spin-polarised): 3.1 min (3 steps) and 8.7 min (5 steps) on 4 vCPUs (Intel Xeon).", "r²SCAN relaxation (16 atoms, 144 k-points, spin-polarised, 2 steps): 1.9 min on 16 vCPUs (Intel Xeon).", "r²SCAN single point with band energies (16 atoms, 144 k-points, bands at 94 k-points, spin-polarised): 2.8 min on 16 vCPUs (Intel Xeon).", "r²SCAN single point with density of states (16 atoms, 32 k-points, 256-point k-mesh for the density of states, spin-polarised): 4.5 min on 4 vCPUs (Intel Xeon).", "r²SCAN+SOC single point with density of states (16 atoms, 32 k-points, 256-point k-mesh for the density of states): 15 min on 16 vCPUs (Intel Xeon).", "Together these used 13 vCPU-hours."]}}